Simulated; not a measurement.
{"formula": "NaPdH2F8", "space_group": "P-1", "property": "band gap", "method": {"name": "HSE06, without phonons or spin–orbit coupling", "program": "dft", "known_error": "In our one test on a magnet of a 4d or 5d metal HSE06's gap was about 2 eV wider than the measured one, and in 44 magnetic insulators of 3d metals it missed by 0.7 eV on average."}, "notes": ["The least direct gap is taken within one spin.", "HSE06's band edges were sought on its k-mesh, at points where the ground state's bands lie at or near their edges, and where its own levels pointed to a narrower gap. So a place that symmetry doesn't fix is usually taken from those bands, and is only rough.", "Coordinates of k are in the reciprocal axes of the conventional cell.", "The remaining notes are on the crystal's structure and ground state.", "r²SCAN+rVV10 can choose the wrong magnetic order, or give one to a crystal that really has none."], "caution": "The crystal's structure or ground state is in some doubt; see the notes after the results.", "values": {"band_gap_eV": 1.61, "gap_type": "indirect", "valence_top_at": "near k = (0.2, −0.2, 0)", "conduction_bottom_at": "Γ", "least_direct_gap_eV": 1.68, "least_direct_gap_at": "near k = (−0.18, 0.09, 0.44)", "sizes_of_the_largest_moments_within_atomic_spheres_μB": {"Pd": 0.41, "F": 0.17}}, "structure": {"cell": {"a": 4.615, "b": 4.805, "c": 6.698, "alpha": 95.31, "beta": 91.25, "gamma": 107.61}, "sites": [["Na", "1a", 0, 0, 0], ["Pd", "1b", 0, 0, 0.5], ["H", "2i", 0.2829, 0.5607, 0.8331], ["F", "2i", 0.2339, 0.2174, 0.31], ["F", "2i", 0.2417, 0.2368, 0.725], ["F", "2i", 0.2406, 0.7529, 0.4925], ["F", "2i", 0.2989, 0.7048, 0.9432]], "relaxed_in": "r²SCAN+rVV10", "starting_structure": "a calculated one from the Alexandria database"}, "ground_state": {"method": "r²SCAN+rVV10", "program": "dft", "energy_above_hull_meV_per_atom": 22, "band_gap_eV": 0.21, "magnetic_order": "ferromagnetic", "kind_of_order_is_decided_in_this_method": false}, "notes_on_the_results": {"notes": ["Both edges belong to the minority spin.", "The remaining notes are on the crystal's structure and ground state.", "The magnetic order is undecided, since the lowest states are too close to rank with confidence."]}, "run_times": {"this_property": ["HSE06 single point with band energies, 4 runs (12 atoms, 60 k-points, spin-polarised): from 17 s (bands at 14 k-points) to 63 s (bands at 15 k-points) on 16 vCPUs, summing to 2.4 min."]}}